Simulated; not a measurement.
{"formula": "RhH", "space_group": "Fm-3m", "property": "magnetocrystalline anisotropy and orbital moments", "method": {"name": "r²SCAN with spin–orbit coupling, by second variation with a local stand-in for r²SCAN's exchange–correlation kernel in the spins' response", "program": "dft", "known_error": "We haven't tested its orbital moments against measurements."}, "notes": ["Orbital moments are means over a site's atoms, within atomic spheres, in second variation, and positive where parallel to the atom's spin.", "The finest k-mesh has 2,197 points, with 24 empty bands and a smearing of 0.1 eV.", "The remaining notes are on the crystal's structure and ground state.", "r²SCAN can give a metal moments that are too large, or that the real one lacks, and can choose the wrong order."], "caution": "The crystal's structure or ground state is in some doubt; see the notes after the results.", "values": {"anisotropy_constant_MJ_per_m3": null, "spin_magnetisation_T": 0.53, "orbital_moments_μB": {"spins along a": {"Rh": 0.034}}}, "structure": {"cell": {"a": 4.02}, "sites": [["Rh", "4a", 0, 0, 0], ["H", "4b", 0.5, 0.5, 0.5]], "relaxed_in": "r²SCAN", "starting_structure": "a calculated one from the Materials Project"}, "ground_state": {"method": "r²SCAN", "program": "dft", "energy_above_hull_meV_per_atom": 73, "magnetic_order": "ferromagnetic"}, "notes_on_the_results": {"notes": ["Spin–orbit coupling is added to the collinear state by second variation. In r²SCAN the spin moments within atomic spheres are Rh 0.65 μB.", "The crystal and its order are cubic, so to second order in the coupling no direction is favoured. The fourth-order constant that is left isn't calculated. In a metal it is usually some hundredths of a MJ/m³, but can be much more where an atom has a large orbital moment.", "The remaining notes are on the crystal's structure and ground state.", "The ground state leaves out spin–orbit coupling, which is strong on Rh, and can change or remove the moments, and with them the order and any gap."]}, "run_times": {"this_property": ["r²SCAN single point with force-theorem magnetic anisotropy (2 atoms, 13×13×13 k-mesh, spin-polarised): 5 s on 4 vCPUs (AMD EPYC)."]}}